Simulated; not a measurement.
{"formula": "Rb3PrNd2S6", "space_group": "C2/m", "property": "electric field gradients and quadrupole couplings", "method": {"name": "r²SCAN+rVV10", "program": "our DFT code", "known_error": "In our tests on 74 crystals, 83 quadrupole couplings of various elements lay typically 10% from the measured ones, and within 25% four times in five, though small ones can be far off."}, "notes": ["The gradients are for atoms at rest. Vzz is the tensor's principal value of largest size. A coupling is the size of eQVzz/h, for the isotope's tabulated quadrupole moment Q (Stone, IAEA, INDC(NDS)-0833, 2021). A site's number counts its element's sites in the structure's order.", "Any hyperfine field from the 4f moments of Pr and Nd is left out.", "The remaining notes are on the crystal's structure and ground state.", "Pr and Nd are calculated as trivalent, with their 4f electrons held in the core, so those moments and levels are left out. Their PAW files are pslibrary's, regenerated with an added f projector that was set by agreement with VASP.", "The gap in r²SCAN+rVV10 is usually too narrow, but the 4f levels that are left out, above all Pr's and Tb's, can really lie inside a wide gap, and make the real one narrower still."], "caution": "Some of these results are doubtful; see the notes after them.", "structure": {"cell": {"a": 7.283, "b": 12.617, "c": 8.009, "beta": 107.64}, "sites": [["Rb", "2a", 0, 0, 0], ["Rb", "4g", 0, 0.3335, 0], ["Pr", "2d", 0, 0.5, 0.5], ["Nd", "4h", 0, 0.1666, 0.5], ["S", "4i", 0.2316, 0, 0.7007], ["S", "8j", 0.2345, 0.3324, 0.7006]], "relaxed_in": "r²SCAN+rVV10", "starting_structure": "a calculated one from the Alexandria database"}, "values": {"sites": {"Rb1": {"Vzz_1e21_V_per_m2": -5.23, "asymmetry": 0.0, "Vzz_axis": "at 45° to its shortest bond (to S)", "isotope": "87Rb", "quadrupole_coupling_size_MHz": 16.9, "highest_NQR_line_MHz": 8.44}, "Rb2": {"Vzz_1e21_V_per_m2": -5.22, "asymmetry": 0.0, "Vzz_axis": "at 46° to its shortest bond (to S)", "isotope": "87Rb", "quadrupole_coupling_size_MHz": 16.9, "highest_NQR_line_MHz": 8.43}, "Pr": {"Vzz_1e21_V_per_m2": null}, "Nd": {"Vzz_1e21_V_per_m2": null}, "S1": {"Vzz_1e21_V_per_m2": -0.095, "asymmetry": 0.95, "isotope": "33S", "quadrupole_coupling_size_MHz": 0.16, "highest_NQR_line_MHz": 0.091}, "S2": {"Vzz_1e21_V_per_m2": -0.096, "asymmetry": 0.86, "isotope": "33S", "quadrupole_coupling_size_MHz": 0.161, "highest_NQR_line_MHz": 0.09}}}, "ground_state": {"method": "r²SCAN+rVV10", "program": "our DFT code", "energy_above_hull_meV_per_atom": 0, "magnetic_order_without_4f_moments": "none"}, "notes_on_the_results": {"notes": ["In 10²¹ V/m², Vzz comes out as +4.78 (asymmetry 0.01) at Pr and +4.4 (asymmetry 0.01) at Nd. That isn't given as a value, since the 4f electrons are frozen as a round shell, which leaves out their own gradient.", "Where the asymmetry is near 1, Vzz's sign and axis say little."]}, "run_times": {"this_property": ["Our DFT code, r²SCAN+rVV10 single point with electric field gradients (12 atoms, 108 k-points): 12 s on 16 vCPUs (Intel Xeon)."]}}